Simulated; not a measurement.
{"formula": "LaZnPO", "space_group": "P4/nmm", "property": "point defect", "of": {"defect": "O vacancy"}, "method": {"name": "HSE06 supercell at one k-point, with the atoms held where r²SCAN left them after a search in PBEsol, and corrected for its size", "program": "VASP 6.6.1, with our DFT code for the band gap and the permittivities, and pydefect 0.10.1 for the correction", "known_error": "Seven anion vacancies' levels were 0.5 eV from measured ones on average."}, "notes": ["Charges from +2 to 0 were calculated, in a supercell of 64 atoms whose images lie 11.4 Å apart. There, at one mean-value k-point, away from Γ, VASP relaxed five defect structures with PBEsol, and then, with r²SCAN, the best at each charge that the defect held. A relaxation stops, often at its first step in the second functional, once it is predicted to gain under 4 meV more in the first or 8 meV in the second, and that gain is counted. One that runs out of steps may have up to 50 meV left. The size correction (after Kumagai and Oba) uses a static permittivity of 19 to 26 by axis."], "caution": "Some of these results are doubtful; see the notes after them.", "values": {"host_band_gap_eV": 1.43, "stable_charges": [2, 1, 0], "further_charges_may_be_stable": true, "transition_levels": [{"charges": "+2/+1", "above_valence_band_eV": 0.89, "below_conduction_band_eV": 0.55}, {"charges": "+1/0", "above_valence_band_eV": null, "below_conduction_band_eV": null}]}, "structure": {"origin_choice": 2, "cell": {"a": 4.028, "c": 8.94}, "sites": [["La", "2c", 0.25, 0.25, 0.3608], ["Zn", "2a", 0.75, 0.25, 0], ["P", "2c", 0.25, 0.25, 0.8388], ["O", "2b", 0.75, 0.25, 0.5]], "relaxed_in": "r²SCAN", "starting_structure": "a calculated one from the Materials Project"}, "ground_state": {"method": "r²SCAN", "program": "our DFT code", "energy_above_hull_meV_per_atom": 0, "magnetic_order": "none"}, "notes_on_the_results": {"notes": ["VASP then ran HSE06 on three of the defect's structures and on the perfect cell, with the atoms held. Those are the states that were stable in r²SCAN or might become so, and the hybrid hasn't tested any other charge. The valence-band top is the perfect cell's highest level, moved by r²SCAN's step from its k-point to the true top, and the gap of 1.4 eV is HSE06's by our DFT code.", "As the Fermi level rises through the gap, the defect's charge goes from +2 to +1, then 0. (+2/+1) lies 0.89 eV above the valence-band top and 0.55 eV below the conduction-band bottom. (+1/0) isn't settled: at a charge of 0, a further electron may well be held like the one before it, but this method can't show by how much. It isn't known whether the defect can turn negative.", "Counting from the valence-band top, the study from r²SCAN's energies, in the same gap, has (+2/+1) at 0.90 eV; (+1/0) not settled.", "At a charge of +2, its 4 nearest La (at first 2.37 Å away) move about 0.25 Å outwards, and its 4 nearest O (at first 2.85 Å away) move about 0.15 Å inwards. At a charge of +1, with one unpaired electron and 86% of the atoms' spin on four La, its 4 nearest La (at first 2.37 Å away) move about 0.1 Å outwards, and its 4 nearest O (at first 2.85 Å away) move about 0.1 Å inwards.", "Much of the conduction-band bottom lies on La, whose 4f levels r²SCAN misplaces, so the defect's levels are less sure than usual.", "These further numbers aren't settled. By HSE06's own states, at +2, +1 and 0, (+1/0) lies 0.37 eV inside the conduction band. The energy of so spread an electron depends on the cell. At its one k-point, the perfect crystal's lowest empty level lies 0.54 eV above the conduction-band bottom, and the electron gains up to 0.11 eV by exchange with itself.", "The remaining notes are on the crystal's structure and ground state.", "At its size, the gap in r²SCAN is typically 20 to 40% too narrow, by our tests, and can be under half the real one."]}, "run_times": {"this_property": ["Our DFT code, r²SCAN single point (8 atoms, 64 k-points): 7 s on 4 vCPUs (AMD EPYC).", "Our DFT code, HSE06 single point with band energies (8 atoms, 147 k-points, bands at 2 k-points): 52 s on 16 vCPUs (AMD EPYC).", "Our DFT code, r²SCAN single point with band energies (8 atoms, 128 k-points, bands at 4 k-points): 7 s on 4 vCPUs (AMD EPYC).", "Our DFT code, r²SCAN DFPT Γ-point phonons, permittivity and Born charges with their ground state (8 atoms, 144 k-points, 486-point k-mesh for the density and further k-points of its own for the field's response): 33 s on 16 vCPUs (AMD EPYC).", "pydefect, finite-size charge corrections, 7 runs: 2 to 3 s each on 4 vCPUs (AMD EPYC), summing to 16 s.", "Its runs, timed or not, include those on the perfect crystal, and the semilocal search for the defect's structures."]}}